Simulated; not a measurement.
{"formula": "KSrTiBr6", "space_group": "Cc", "property": "band gap", "method": {"name": "HSE06, without phonons or spin–orbit coupling", "program": "dft", "known_error": "In our tests on 44 magnetic insulators of 3d metals, HSE06 missed the measured gap, mostly an edge of absorption, by 0.7 eV on average, and was usually too wide."}, "notes": ["Excitations within a partly filled d shell can absorb light far below this gap.", "Coordinates of k are in the reciprocal axes of the conventional cell.", "The remaining notes are on the crystal's structure and ground state.", "r²SCAN+U+rVV10 can choose the wrong magnetic order, or give one to a crystal that really has none.", "A U can give moments to a compound with one d electron that really has none, as it does the metal SrVO₃, and VO₂, whose ions really pair.", "With a U, an order of the d orbitals can distort a crystal far more than it really does."], "caution": "The crystal's structure or ground state is in some doubt; see the notes after the results.", "structure": {"cell": {"a": 7.225, "b": 12.719, "c": 12.039, "beta": 90.29}, "sites": [["K", "4a", 0, 0.0008, 0], ["Sr", "4a", 0.0039, 0.3344, 0.3029], ["Ti", "4a", 0.0039, 0.3329, 0.8562], ["Br", "4a", 0.0899, 0.1644, 0.7415], ["Br", "4a", 0.2036, 0.4591, 0.7381], ["Br", "4a", 0.206, 0.1296, 0.2394], ["Br", "4a", 0.2797, 0.2856, 0.9836], ["Br", "4a", 0.295, 0.2788, 0.4853], ["Br", "4a", 0.4366, 0.0045, 0.4822]], "relaxed_in": "r²SCAN+U+rVV10 (U = 1.4 eV on Ti)", "starting_structure": "a calculated one from the Alexandria database"}, "values": {"band_gap_eV": 2.64, "gap_type": "direct", "valence_top_at": "zone-boundary point k = (0, 1, 0)", "conduction_bottom_at": "zone-boundary point k = (0, 1, 0)", "least_direct_gap_eV": 2.64, "sizes_of_the_largest_moments_within_atomic_spheres_μB": {"Ti": 0.87}}, "ground_state": {"method": "r²SCAN+U+rVV10", "program": "dft", "energy_above_hull_meV_per_atom": 37, "band_gap_eV": 1.71, "magnetic_order": "ferromagnetic", "kind_of_order_is_decided_in_this_method": false}, "notes_on_the_results": {"notes": ["Both edges belong to the majority spin.", "The conduction bands are as low at the zone-boundary point k = (0, 1, 0.5), to within 0.01 eV.", "The remaining notes are on the crystal's structure and ground state.", "The crystal's relaxation moved far from the starting structure.", "The crystal's relaxation began in space group P-31c with 18 atoms in the primitive cell, and didn't keep that symmetry.", "The magnetic order is undecided, since the lowest states are too close to rank with confidence. The spins lie 7.2 Å or more apart and hardly couple, so they would be paramagnetic at all but the lowest temperatures.", "The gap depends on the order: in r²SCAN+U+rVV10 and on the same k-points, another state, with opposed spins and no net moment, has a gap that is 0.06 eV wider."]}, "run_times": {"this_property": ["HSE06 single point with band energies (18 atoms, 18 k-points, bands at 4 k-points, spin-polarised): 2.0 min on 16 vCPUs (Intel Xeon)."]}}